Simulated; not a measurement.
{"series": "Loss of NMe2 from B(NMe2)Z2 as a radical, in the gas", "what_changes": "the ligand Z, which stays", "about": "These values are gathered from the members' own records, and the series may have further members that aren't given here. A pair of members is compared in the methods that have both. The methods disagree on it if two put it in opposite orders, each by more than any stated margin, and it's otherwise too close to tell if one is within that margin. Signs are counted likewise. A percentage is null where the mean size is within the margin. Agreement between methods doesn't show that they're right.", "quantities": [{"quantity": "the reaction's enthalpy at 298 K, in kJ/mol", "methods_and_checks": ["Single points, in Gaussian bases, on PBE0-D3(BJ) structures, with shared vibrational and spin–orbit terms. CCSD(T) is in a triple-zeta basis, with MP2's correction to quadruple zeta. A member may never have been made. The check that follows covers only the members that are marked as within it. On 36 measured main-group bond enthalpies (nearly all to H, halogens or alkyls, and none of them to Ga or In), ωB97M-V is off by a mean of 10 kJ/mol (3.1%), and passes the marks that were set beforehand."], "members": [{"member": "BH2(NMe2) (Z = H)", "ωB97M-V": 559.2, "PBE0-D3(BJ)": 542.0, "r²SCAN-D4": 523.4, "ωB97M(2)": 561.6, "CCSD(T)": 553.9}, {"member": "BMe2(NMe2) (Z = Me)", "ωB97M-V": 519.6, "PBE0-D3(BJ)": 497.4, "r²SCAN-D4": 476.7, "ωB97M(2)": 524.4, "CCSD(T)": 520.2}, {"member": "BCl2(NMe2) (Z = Cl)", "ωB97M-V": 528.7, "PBE0-D3(BJ)": 505.8, "r²SCAN-D4": 483.1, "ωB97M(2)": 531.5, "CCSD(T)": 524.2}, {"member": "B(NH2)2(NMe2) (Z = NH2, amido)", "ωB97M-V": 472.1, "PBE0-D3(BJ)": 447.2, "r²SCAN-D4": 427.3, "ωB97M(2)": 472.6, "CCSD(T)": 468.9}, {"member": "B(NMe2)(OH)2 (Z = OH, hydroxo)", "ωB97M-V": 491.0, "PBE0-D3(BJ)": 469.0, "r²SCAN-D4": 449.8, "ωB97M(2)": 492.1, "CCSD(T)": 488.6}, {"member": "B(NMe2)(OiPr)2 (Z = OiPr, isopropoxo)", "ωB97M-V": 480.4, "PBE0-D3(BJ)": 454.0, "r²SCAN-D4": 435.7, "ωB97M(2)": 478.1, "CCSD(T)": 475.7}], "agreement": {"margin": 4.0, "all methods": {"on_each_member's_sign": {"agree": 6, "disagree": 0}, "on_each_pair's_order": {"agree": 14, "disagree": 0, "too_close_to_tell": 1}}, "PBE0-D3(BJ) against ωB97M-V": {"on_each_member's_sign": {"agree": 6, "disagree": 0}, "on_each_pair's_order": {"agree": 15, "disagree": 0}, "mean_difference": -22.6, "mean_absolute_difference_as_percent_of_the_mean_size": 4.4, "mean_absolute_difference_in_changes_between_members_as_percent_of_their_mean_size": 9.1}, "r²SCAN-D4 against ωB97M-V": {"on_each_member's_sign": {"agree": 6, "disagree": 0}, "on_each_pair's_order": {"agree": 15, "disagree": 0}, "mean_difference": -42.5, "mean_absolute_difference_as_percent_of_the_mean_size": 8.4, "mean_absolute_difference_in_changes_between_members_as_percent_of_their_mean_size": 10.1}, "ωB97M(2) against ωB97M-V": {"on_each_member's_sign": {"agree": 6, "disagree": 0}, "on_each_pair's_order": {"agree": 15, "disagree": 0}, "mean_difference": 1.55, "mean_absolute_difference_as_percent_of_the_mean_size": 0.5, "mean_absolute_difference_in_changes_between_members_as_percent_of_their_mean_size": 7.2}, "CCSD(T) against ωB97M-V": {"on_each_member's_sign": {"agree": 6, "disagree": 0}, "on_each_pair's_order": {"agree": 14, "disagree": 0, "too_close_to_tell": 1}, "mean_difference": -3.25, "mean_absolute_difference_as_percent_of_the_mean_size": 0.7, "mean_absolute_difference_in_changes_between_members_as_percent_of_their_mean_size": 6.2}}}, {"quantity": "the length of the bond that breaks, in Å", "methods_and_checks": ["Relaxed in PBE0-D3(BJ), in the DFT code. On 33 measured gas-phase bond lengths, PBE0-D3(BJ) is off by a mean of 0.009 Å (0.5%), and passes the marks that were set beforehand."], "members": [{"member": "BH2(NMe2) (Z = H)", "PBE0-D3(BJ)": 1.384}, {"member": "BMe2(NMe2) (Z = Me)", "PBE0-D3(BJ)": 1.405}, {"member": "BCl2(NMe2) (Z = Cl)", "PBE0-D3(BJ)": 1.387}, {"member": "B(NH2)2(NMe2) (Z = NH2, amido)", "PBE0-D3(BJ)": 1.428}, {"member": "B(NMe2)(OH)2 (Z = OH, hydroxo)", "PBE0-D3(BJ)": 1.414}, {"member": "B(NMe2)(OiPr)2 (Z = OiPr, isopropoxo)", "PBE0-D3(BJ)": 1.41}]}]}